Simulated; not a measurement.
{"formula": "Ag2GaAlO4", "space_group": "I-4", "property": "refractive index and optical absorption", "method": {"name": "r²SCAN by independent particles, moved to HSE06's gap, without excitons, local fields, phonons or spin–orbit coupling", "program": "dft", "known_error": "In our tests on 54 crystals with direct gaps over 1.2 eV, it missed the refractive index measured below the gap by 3% on average, while Abbe numbers were about a quarter too high, and absorption near the edge was often only half the measured."}, "notes": ["The onsets share the error of HSE06's gap. In our tests on 80 compounds of Cu or Ag, HSE06 missed the measured gap by 0.35 eV on average, and was usually too narrow.", "The remaining notes are on the crystal's structure and ground state.", "r²SCAN puts Cu's and Ag's filled d levels too high, so such a compound's gap is typically 0.8 to 1.5 eV too narrow, and can close."], "caution": "Some of these results are doubtful; see the notes after them.", "values": {"refractive_index_at_long_wavelengths": 1.94, "electronic_permittivity": 3.78, "refractive_index_at_589_nm": 2.04, "refractive_index_at_589_nm_by_polarisation": {"across c": 2.04, "along c": 2.03}, "birefringence_at_long_wavelengths": 0.019, "birefringence_at_589_nm": 0.009, "abbe_number": null, "onset_of_direct_absorption_at_1_per_μm_eV": 2.31, "onset_above_band_gap_eV": 0.31, "onset_of_direct_absorption_at_10_per_μm_eV": 4.76, "direct_absorption_at_589_nm_per_μm": 0, "efficiency_of_an_ideal_solar_cell_0.5_μm_thick_by_direct_absorption_percent": 13.1}, "structure": {"cell": {"a": 5.042, "c": 8.234}, "sites": [["Ag", "2a", 0, 0, 0], ["Ag", "2c", 0, 0.5, 0.25], ["Ga", "2b", 0, 0, 0.5], ["Al", "2d", 0, 0.5, 0.75], ["O", "8g", 0.1529, 0.2563, 0.6285]], "relaxed_in": "r²SCAN", "starting_structure": "a calculated one from the Alexandria database"}, "ground_state": {"method": "r²SCAN", "program": "dft", "energy_above_hull_meV_per_atom": 90, "magnetic_order": "none"}, "notes_on_the_results": {"notes": ["Every transition is moved up by 1.20 eV, which makes the least direct gap 2.24 eV, as in HSE06. The band gap in HSE06 is 2.00 eV, and without phonons nothing is absorbed between the two.", "The transition across r²SCAN's least direct gap, at Γ, is weak: its Kane energy 2|p|²/m is 0.35 eV, as a mean over polarisations (0.00 across c and 1.1 along c). The first transition at that point whose mean Kane energy is 1 eV or more lies 2.53 eV higher.", "Some polarisation reaches 1 per μm at 2.25 eV, and at 2.49 eV all of them do, a spread of 0.24 eV. By axis, it is first reached at 2.49 eV across c and 2.25 eV along c.", "The mean index rises by 0.0990 from 656 to 486 nm, for an Abbe number of 10.5, which doesn't count, since the crystal absorbs at or near those wavelengths.", "Sunlight (AM1.5G) offers 14.7 mA/cm² above the band gap of 2.00 eV, of which a film 500 nm thick on a mirror, with no reflection at its front, absorbs 8.5 by direct transitions. With only the radiative loss of a perfect absorber with that gap, a film's efficiency would be 13.1%. That is as uncertain as the absorption near the edge.", "The shift exceeds the gap that it corrects, so the strength of the absorption near the edge is uncertain."]}, "run_times": {"this_property": ["HSE06 single point with band energies (8 atoms, 128 k-points, bands at 1 k-point): 22 s on 16 vCPUs (AMD EPYC).", "r²SCAN single point with independent-particle optics, 2 runs (8 atoms, 300 k-points): 15 s (1 k-point for the optics, 11 empty bands) and 2.4 min (24 empty bands) on 4 vCPUs (AMD EPYC).", "Together these used 16 vCPU-minutes."]}}